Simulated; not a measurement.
{"material": "amorphous SiO₂/largely crystalline HfO₂ with an oxide layer of 50% Dy and 50% Gd, at 3.6×10¹⁴ cations/cm²", "family": "thinner and thicker dipole layers between amorphous silica and largely crystalline hafnia", "design": {"dopant": "Dy", "codopant": "Gd", "share": 50, "cations": 4}, "added_cations_1e14_per_cm2": {"Dy": 1.81, "Gd": 1.81}, "method": "Learned potentials made this structure. NEP89 quenched the two films, and PET-MAD relaxed them, and then, with every mass set to 25 u, melted the middle of the stack at 5000 K, held it at 3200 K for 4.5 ps, cooled it to 1400 K in 9 ps and then to 100 K, and relaxed it. r²SCAN in VASP at 420 eV (PAW, Γ point, dipole correction) then relaxed it for up to 12 steps, towards 0.12 eV/Å. Atoms tagged 0 stayed where the potentials put them, and those tagged 2 moved as one body. A threshold shift is the vacuum step of a blank, which is the same stack with a layer of HfO₂, less this stack's. The learned potential is poor for open 4f shells, so it melted Y in place of Dy, and only the DFT relaxation tells the two apart. There Dy is trivalent, with its 4f electrons held in the core, so their levels are left out of the gap. The learned potential is poor for open 4f shells, so it melted Y in place of Gd, and only the DFT relaxation tells the two apart. There Gd is trivalent, with its 4f electrons held in the core, so their levels are left out of the gap. Our DFT code has no PAW file of Eu, Gd or Yb with 4f in the core, so VASP calculated these cells. The undoped ones are our DFT code's. The blank's layer has as many cations as this one. What HSE06 adds to the blank is taken from a blank with eight. No cell was tested for whether bonds still join the silica to the hafnia.", "check_against_measurements": "At this dose the method failed its check. With La, Al and Y, mean shifts from the blank were 0.165 V off, where predicting no shift gives 0.166, though the three came out in the measured order. From the stack with no layer, which wasn't the check's zero, they were 0.05 V off. The measured values were interpolated or scaled from other doses, and the other elements and quantities are unchecked at this one. Measured with Dy alone, in other stacks: about −0.25 V from a 1 nm cap, of which an unknown share reached the interface (Van Elshocht et al., Journal of Vacuum Science and Technology B 27, 209, 2009). Measured with Gd alone, in other stacks: about −0.35 V from a cap of unknown dose, though +0.11 V without the gate's silicon overlayer (Caraveo-Frescas et al., Applied Physics Letters, 2012).", "limits": "There is no silicon channel, gate metal or fixed charge, and the layer was put at the interface by hand. The potentials have no explicit long-range electrostatics. PET-MAD's energies favour large dipoles more than r²SCAN's do, so it probably exaggerates differences between layers. The slab's free faces can set its gap. The melt's height is fixed by an assumed volume for each oxide, which the added thickness mostly repeats.", "note": "This is one small glass. Its step scatters from glass to glass by 0.6 to 1.2 V, depending on the layer, so only the mean of many is a prediction. A state's shares are of its weight inside VASP's PAW spheres, and another division would give other shares.", "caution": "Some of these results are doubtful; see the notes after them.", "zero_of_the_shifts": "The blank only adds HfO₂ to HfO₂, which should shift nothing, yet its vacuum step lies 0.21 ± 0.05 V from that of the stack with no layer, for an unknown cause. So the zero of these shifts is unsure by about that much, and those from the blank were mostly more negative than the measured ones.", "threshold_shift_of_all_cells_V": {"mean": -0.305, "standard_error": 0.072, "cells": 127, "mean_from_the_stack_with_no_layer": -0.09}, "r2SCAN": {"vacuum_step_hafnia_less_silica_eV": -0.475, "slab_gap_eV": 3.905, "highest_filled_state_shares": {"Si": 0.0, "O": 0.94, "Hf": 0.06, "Dy": 0.0, "Gd": 0.0}, "lowest_empty_state_shares": {"Si": 0.02, "O": 0.2, "Hf": 0.67, "Dy": 0.03, "Gd": 0.09}, "threshold_shift_V": -0.706, "largest_force_left_eV_per_angstrom": 0.311, "dopants": {"Dy": {"effective_coordination_number": 4.79, "oxygen_bond_angstrom": 2.239, "share_of_its_oxygens_on_Si": 0.6, "share_of_its_oxygens_on_Hf": 0.7}, "Gd": {"effective_coordination_number": 5.35, "oxygen_bond_angstrom": 2.308, "share_of_its_oxygens_on_Si": 0.5, "share_of_its_oxygens_on_Hf": 0.7}}, "Si_O_Si_bridges": 41, "oxygens_on_one_Si": 14, "O_O_bonds": 0}, "structure_from_the_learned_potentials": {"cell_angstrom": [10.5, 10.5, 28.0], "elements": "Si O O O O O O O O O Si Si O Si O O O O O Si O O Si Si Si O O Si O O O O O Si Si Si Si O O O Si O Si O O Si O Si O O O O O O O Si Si O O Si O Si Si O O Si O O O O O Si Hf Hf O Hf Hf O O O Hf O Hf O O O O O O O O O O O Hf Hf O O O O O O O O O O O Hf O O O Hf O Hf Hf O Hf O O Hf O Hf Hf O O Hf O O Hf O O Hf Hf O Hf O O O Hf O Hf O O Hf O Dy O O Dy Gd O O Gd O", "tags": "0100100000001111101000011001101000111101010101101010101100100110000111101112121222122222222111221122211212211212121112121222111221112121111212211111111111", "positions_angstrom": [[1.001, 0.464, 6.38], [9.925, 10.135, 12.545], [0.733, 9.462, 5.754], [10.414, 1.648, 6.039], [0.418, 7.842, 12.51], [9.079, 9.995, 8.717], [3.467, 5.588, 7.592], [7.79, 6.24, 5.392], [2.524, 7.428, 5.767], [0.857, 7.606, 7.705], [3.625, 1.691, 6.844], [9.263, 5.832, 5.975], [6.729, 1.863, 12.506], [6.535, 9.174, 15.293], [4.019, 0.914, 13.121], [10.267, 3.852, 10.443], [6.985, 6.335, 12.002], [1.061, 4.887, 7.942], [2.1, 9.905, 12.359], [0.24, 6.236, 8.335], [2.949, 3.075, 7.33], [9.174, 3.035, 8.072], [0.988, 7.881, 6.103], [0.12, 5.283, 11.091], [2.592, 3.864, 11.379], [4.939, 6.402, 5.444], [7.831, 2.153, 6.014], [0.637, 9.313, 11.89], [0.135, 6.39, 9.929], [4.55, 7.909, 7.524], [5.121, 1.954, 10.27], [6.599, 3.22, 8.072], [0.977, 0.293, 7.986], [2.572, 4.368, 8.205], [0.067, 2.436, 11.199], [0.029, 10.451, 9.247], [10.075, 6.756, 13.387], [7.416, 9.226, 10.623], [10.41, 6.859, 5.382], [5.164, 9.921, 15.86], [3.802, 6.824, 6.559], [7.763, 2.35, 10.262], [9.294, 2.764, 6.448], [7.81, 4.9, 9.699], [5.089, 1.95, 6.176], [6.647, 5.558, 10.662], [2.927, 4.089, 9.794], [7.906, 3.385, 9.049], [1.602, 5.119, 11.793], [3.947, 0.714, 8.077], [1.666, 2.523, 11.591], [9.305, 6.053, 7.599], [0.633, 9.335, 10.269], [6.349, 5.993, 7.554], [4.372, 8.908, 12.825], [6.382, 2.57, 11.074], [7.565, 9.588, 9.048], [6.233, 4.165, 5.617], [6.119, 7.708, 14.678], [6.339, 5.727, 5.947], [6.504, 0.295, 8.822], [4.965, 0.614, 9.354], [3.728, 10.184, 12.069], [2.498, 0.951, 5.932], [7.126, 8.416, 8.029], [6.422, 2.822, 6.485], [9.533, 4.225, 5.722], [9.653, 5.607, 12.322], [5.792, 6.761, 9.816], [3.573, 3.862, 12.67], [4.232, 10.158, 10.502], [5.906, 7.376, 8.259], [1.94, 4.556, 18.291], [8.519, 0.797, 13.19], [1.617, 0.765, 15.468], [8.84, 7.094, 22.189], [5.65, 6.168, 18.441], [1.836, 8.348, 20.605], [3.497, 9.758, 18.914], [1.84, 0.374, 20.799], [3.589, 9.761, 21.088], [5.339, 8.349, 20.607], [8.678, 4.599, 18.268], [0.092, 5.944, 22.612], [3.589, 3.138, 22.56], [8.839, 5.622, 20.803], [0.089, 8.384, 22.561], [5.338, 3.098, 20.603], [7.085, 3.136, 22.559], [7.089, 8.387, 22.564], [3.59, 0.698, 22.613], [0.76, 6.197, 14.382], [1.572, 2.748, 17.61], [1.765, 6.772, 18.241], [3.59, 4.509, 21.088], [0.089, 9.759, 21.091], [9.021, 2.81, 17.323], [8.601, 5.115, 16.309], [0.09, 3.136, 22.558], [7.088, 0.697, 22.618], [1.84, 3.099, 20.603], [7.106, 9.75, 18.982], [8.771, 7.148, 14.216], [3.59, 5.947, 22.616], [3.953, 4.632, 18.666], [8.838, 8.349, 20.607], [5.341, 0.373, 20.799], [0.344, 1.866, 16.403], [9.861, 7.553, 17.039], [5.338, 5.623, 20.8], [7.146, 4.396, 14.173], [7.089, 9.759, 21.093], [7.665, 6.7, 18.492], [1.841, 7.094, 22.187], [5.08, 3.195, 17.164], [7.136, 9.893, 13.935], [8.34, 3.219, 15.424], [8.838, 0.372, 20.804], [5.85, 5.349, 16.625], [5.34, 1.844, 22.187], [5.035, 7.874, 17.829], [8.839, 1.845, 22.188], [5.339, 7.094, 22.189], [7.088, 5.948, 22.613], [3.86, 3.268, 15.559], [5.347, 9.909, 18.023], [6.473, 2.581, 15.833], [0.09, 0.697, 22.614], [1.84, 1.846, 22.186], [0.028, 9.466, 18.857], [8.968, 1.311, 15.009], [1.852, 8.713, 18.516], [7.088, 4.51, 21.088], [5.942, 4.136, 11.203], [0.09, 4.51, 21.088], [4.964, 1.397, 17.83], [6.832, 4.298, 18.904], [0.036, 4.747, 18.965], [8.608, 8.472, 18.312], [1.842, 5.624, 20.796], [1.006, 6.941, 16.283], [3.585, 8.388, 22.558], [8.838, 3.098, 20.604], [7.224, 6.077, 15.138], [10.379, 1.283, 10.125], [1.963, 4.172, 14.468], [1.978, 5.146, 16.383], [9.613, 2.329, 12.473], [6.436, 8.334, 12.309], [3.14, 9.978, 14.844], [7.494, 9.048, 16.582], [0.104, 3.322, 15.117], [5.164, 2.807, 13.869], [2.076, 8.61, 16.349]]}, "structure_after_r2SCAN": {"cell_angstrom": [10.5, 10.5, 28.0], "elements": "Si O O O O O O O O O Si Si O Si O O O O O Si O O Si Si Si O O Si O O O O O Si Si Si Si O O O Si O Si O O Si O Si O O O O O O O Si Si O O Si O Si Si O O Si O O O O O Si Hf Hf O Hf Hf O O O Hf O Hf O O O O O O O O O O O Hf Hf O O O O O O O O O O O Hf O O O Hf O Hf Hf O Hf O O Hf O Hf Hf O O Hf O O Hf O O Hf Hf O Hf O O O Hf O Hf O O Hf O Dy O O Dy Gd O O Gd O", "tags": "0100100000001111101000011001101000111101010101101010101100100110000111101112121222122222222111221122211212211212121112121222111221112121111212211111111111", "positions_angstrom": [[1.001, 0.464, 6.38], [9.814, 10.048, 12.385], [0.733, 9.462, 5.754], [10.414, 1.648, 6.039], [0.51, 7.83, 12.428], [9.079, 9.995, 8.717], [3.467, 5.588, 7.592], [7.79, 6.24, 5.392], [2.524, 7.428, 5.767], [0.857, 7.606, 7.705], [3.625, 1.691, 6.844], [9.263, 5.832, 5.975], [6.687, 1.759, 12.421], [6.501, 9.164, 15.006], [3.933, 1.057, 12.94], [10.202, 3.813, 10.392], [6.819, 6.322, 12.096], [1.061, 4.887, 7.942], [1.964, 10.094, 12.174], [0.24, 6.236, 8.335], [2.949, 3.075, 7.33], [9.174, 3.035, 8.072], [0.988, 7.881, 6.103], [0.046, 5.269, 10.996], [2.54, 3.956, 11.377], [4.939, 6.402, 5.444], [7.831, 2.153, 6.014], [0.589, 9.294, 11.783], [0.024, 6.418, 9.885], [4.55, 7.909, 7.524], [5.099, 1.96, 10.197], [6.599, 3.22, 8.072], [0.977, 0.293, 7.986], [2.572, 4.368, 8.205], [0.03, 2.431, 11.208], [0.038, 10.427, 9.238], [10.06, 6.758, 13.224], [7.401, 9.217, 10.605], [10.41, 6.859, 5.382], [5.228, 10.013, 15.645], [3.802, 6.824, 6.559], [7.756, 2.321, 10.228], [9.294, 2.764, 6.448], [7.778, 4.894, 9.73], [5.089, 1.95, 6.176], [6.616, 5.518, 10.713], [2.928, 4.062, 9.778], [7.906, 3.385, 9.049], [1.542, 5.218, 11.599], [3.947, 0.714, 8.077], [1.593, 2.632, 11.68], [9.305, 6.053, 7.599], [0.623, 9.235, 10.159], [6.349, 5.993, 7.554], [4.117, 9.002, 12.835], [6.364, 2.515, 11.032], [7.565, 9.588, 9.048], [6.233, 4.165, 5.617], [6.002, 7.746, 14.365], [6.339, 5.727, 5.947], [6.504, 0.295, 8.822], [4.97, 0.6, 9.332], [3.594, 10.285, 11.99], [2.498, 0.951, 5.932], [7.126, 8.416, 8.029], [6.422, 2.822, 6.485], [9.533, 4.225, 5.722], [9.528, 5.661, 12.154], [5.808, 6.777, 9.848], [3.51, 3.981, 12.659], [4.295, 10.11, 10.484], [5.906, 7.376, 8.259], [1.843, 4.541, 17.967], [8.442, 0.701, 13.067], [1.59, 1.194, 15.15], [8.71, 7.314, 21.699], [5.484, 6.268, 17.817], [1.707, 8.568, 20.115], [3.282, 9.867, 18.46], [1.71, 0.593, 20.31], [3.459, 9.98, 20.598], [5.209, 8.568, 20.117], [8.58, 4.841, 17.822], [-0.038, 6.164, 22.123], [3.459, 3.357, 22.07], [8.71, 5.841, 20.313], [-0.041, 8.604, 22.072], [5.208, 3.317, 20.113], [6.955, 3.356, 22.069], [6.959, 8.606, 22.074], [3.461, 0.917, 22.123], [0.642, 6.038, 14.172], [1.39, 2.725, 17.381], [1.9, 6.841, 17.821], [3.46, 4.729, 20.598], [-0.041, 9.978, 20.601], [8.923, 2.974, 17.085], [8.404, 5.195, 15.865], [-0.04, 3.355, 22.068], [6.958, 0.916, 22.128], [1.71, 3.318, 20.114], [7.036, 9.853, 18.522], [8.748, 7.241, 14.0], [3.46, 6.166, 22.126], [3.865, 4.708, 18.269], [8.708, 8.568, 20.117], [5.211, 0.592, 20.309], [0.107, 1.791, 16.297], [9.898, 7.34, 16.96], [5.208, 5.843, 20.31], [7.136, 4.234, 13.773], [6.959, 9.979, 20.603], [7.456, 6.822, 18.048], [1.711, 7.313, 21.697], [5.143, 3.177, 17.118], [6.992, 9.861, 13.601], [8.326, 3.247, 15.137], [8.708, 0.592, 20.314], [5.727, 5.542, 16.02], [5.21, 2.064, 21.697], [4.831, 7.994, 17.348], [8.709, 2.064, 21.698], [5.209, 7.314, 21.699], [6.958, 6.167, 22.123], [3.873, 3.162, 15.521], [5.206, 9.941, 17.767], [6.472, 2.67, 15.735], [-0.04, 0.916, 22.124], [1.71, 2.065, 21.697], [-0.111, 9.686, 18.336], [8.841, 1.203, 14.897], [1.689, 8.778, 18.058], [6.958, 4.73, 20.598], [5.922, 4.086, 11.202], [-0.04, 4.729, 20.598], [4.817, 1.386, 17.609], [6.678, 4.423, 18.357], [-0.057, 4.925, 18.513], [8.529, 8.535, 17.881], [1.712, 5.843, 20.307], [0.986, 6.862, 15.963], [3.455, 8.607, 22.069], [8.708, 3.318, 20.115], [7.126, 6.064, 14.51], [10.468, 1.245, 10.147], [1.97, 3.6, 14.469], [1.9, 5.055, 16.077], [9.521, 2.282, 12.428], [6.096, 8.361, 12.083], [3.086, 10.196, 14.777], [7.64, 9.004, 16.124], [-0.086, 3.246, 14.997], [5.203, 2.917, 13.79], [1.806, 8.717, 15.934]]}, "notes_on_the_results": {"known_limit": "Where our DFT code holds a lanthanide's 4f shell in the core, it uses pslibrary's PAW files with an added f projector. That projector was set by agreement with VASP, so a repeat in VASP isn't wholly independent. "}, "run_times": ["melt and quench of 2 cells with the learned potential PET-MAD, 64 runs (154 atoms): 1,922 to 4,210 s each on 4 vCPUs (AMD EPYC, Intel Xeon).", "r²SCAN relaxation in VASP, 128 runs (154 atoms): 624 to 10,352 s each on 16 vCPUs (AMD EPYC, Intel Xeon).", "HSE06 single point in VASP, 4 runs (154 atoms): 999 to 1,909 s each on 16 vCPUs (AMD EPYC, Intel Xeon)."]}